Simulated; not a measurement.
{"formula": "Na6(SO4)2IF", "space_group": "Fm-3m", "property": "electric field gradients and quadrupole couplings", "method": {"name": "r²SCAN", "program": "dft", "known_error": "In our tests on 74 crystals, 83 quadrupole couplings of various elements lay typically 10% from the measured ones, and within 25% four times in five, though small ones can be far off."}, "notes": ["The gradients are for atoms at rest. Vzz is the tensor's principal value of largest size. A coupling is the size of eQVzz/h, for the isotope's tabulated quadrupole moment Q (Stone, IAEA, INDC(NDS)-0833, 2021).", "Spin–orbit coupling is left out, which can move the gradients at and beside I. In our tests it moved some heavy elements' by next to nothing, and Bi's in Bi₂Se₃ by over half.", "The remaining notes are on the crystal's structure and ground state.", "The gap in r²SCAN is typically 20 to 30% too narrow, by our tests."], "structure": {"cell": {"a": 10.236}, "sites": [["Na", "24e", 0.2864, 0, 0], ["S", "8c", 0.25, 0.25, 0.25], ["I", "4a", 0, 0, 0], ["O", "32f", 0.3339, 0.3339, 0.3339], ["F", "4b", 0.5, 0.5, 0.5]], "relaxed_in": "r²SCAN", "starting_structure": "a calculated one from the Open Quantum Materials Database"}, "values": {"sites": {"Na": {"Vzz_1e21_V_per_m2": -0.48, "asymmetry": 0.0, "Vzz_axis": "along ⟨100⟩ (towards a neighbouring F)", "isotope": "23Na", "quadrupole_coupling_size_MHz": 1.21, "highest_NQR_line_MHz": 0.604}, "S": {"Vzz_1e21_V_per_m2": 0.0}, "I": {"Vzz_1e21_V_per_m2": 0.0}, "O": {"Vzz_1e21_V_per_m2": 13.9, "asymmetry": 0.0, "isotope": "17O", "quadrupole_coupling_size_MHz": 8.62, "highest_NQR_line_MHz": 2.59}, "F": {"Vzz_1e21_V_per_m2": 0.0}}}, "ground_state": {"method": "r²SCAN", "program": "dft", "energy_above_hull_meV_per_atom": 16, "magnetic_order": "none"}, "notes_on_the_results": {"notes": ["Among the atoms of Na, Vzz lies along 3 different directions."]}, "run_times": {"this_property": ["r²SCAN single point with electric field gradients (18 atoms, 5×5×5 k-mesh): 10 s on 4 vCPUs (Intel Xeon)."]}}